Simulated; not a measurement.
{"reaction": "Li(hfac) + H2O → Li(OH) + Hhfac", "what": "Exchange of hfac in (hexafluoroacetylacetonato)lithium with H2O, in the gas", "ligands": {"hfac": "hexafluoroacetylacetonato", "OH": "hydroxo"}, "about": "Each species is calculated as one uncharged molecule in vacuum, in its lowest form found, whatever its form in a real solid, liquid or vapour. Molecules are chosen to fill series, and some have never been made.", "series": ["Exchange of hfac in M(hfac) with H2O, in the gas", "Exchange of X in LiX with H2O, in the gas"], "method": {"program": "The DFT code, in Gaussian basis sets, with all electrons and scalar relativity (X2C).", "structures": "Shapes, conformers and spins were searched with the learned potential OrbMol-v2. The lowest few of each spin were then relaxed in PBE0-D3(BJ), which also gave the harmonic vibrations. That used x2c-TZVPPall on C and H, and the energies' basis on other atoms.", "energies": "Single points on those structures, each with a search for lower electronic states, in x2c-TZVPPall (quadruple zeta from K on) with added diffuse functions, and with no counterpoise correction. Open shells are unrestricted, and so is a singlet where that lowers it. Each species has the spin that is lowest in ωB97M-V, which is the main method. ωB97M(2) is a double hybrid.", "CCSD(T)": "On restricted Hartree–Fock orbitals, in x2c-TZVPPall, plus MP2's change on going to x2c-QZVPPall with added diffuse functions. Hf to Hg instead have cc-pwCVTZ-PP and cc-pwCVQZ-PP, with core potentials. The valence is correlated, with any shells just under it, and the rest is frozen. It isn't extrapolated to a complete basis.", "thermal_terms": "An ideal gas at 1 bar, of rigid rotors with PBE0-D3(BJ)'s unscaled harmonic vibrations. The entropy of modes under about 100 cm⁻¹ is damped by Grimme's formula. Only one conformer counts, so entropies and free energies of floppy molecules are rough. All the methods share these terms, and the spin–orbit shift.", "charges_and_bond_orders": "Intrinsic charges and spin populations come from the DFT code's own form of intrinsic atomic orbitals, and bond orders are Wiberg–Mayer indices in similar orbitals.", "spin_orbit_coupling": "Only degenerate radicals' first-order lowering is counted, from their PBE0 orbitals, or for a free atom from the DFT code's built-in PBE atom."}, "check_against_measurements": "This reaction counts as unchecked, as the check had too few cases like it. On 30 measured exchange enthalpies (nearly all the mean, per ligand, of replacing all of a centre's halides, methyls or hydrides with HF or water), ωB97M-V is off by a mean of 5 kJ/mol (11%), and passes the marks that were set beforehand.", "check_of_the_search": "Of 139 random reactions that were searched again, with 2.5 times the effort and other random starts, 0 of 263 species and 2 of 32 saddles came out over 4 kJ/mol lower. The largest fall in a barrier was 41 kJ/mol (13%). The reaction enthalpies moved by a mean of 0.1 kJ/mol (0.04%). That leaves out 1 whose repeat hadn't ended.", "products_less_reactants": {"enthalpy_at_298_K_kJ_per_mol": {"ωB97M-V": 180.1, "PBE0-D3(BJ)": 182.8, "r²SCAN-D4": 183.0, "ωB97M(2)": 179.0, "CCSD(T)": 179.5}, "agreement": "The 5 values agree on its sign. They span 4 kJ/mol, or 2% of ωB97M-V's.", "its_parts_kJ_per_mol": {"ωB97M-V electronic energy": 179.3, "spin–orbit shift": 0.0, "PBE0-D3(BJ) zero-point energy": 2.3, "heating to 298 K": -1.5}, "PBE0-D3(BJ)_entropy_at_298_K_J_per_mol_K": 14, "ωB97M-V_Gibbs_energy_at_1_bar_kJ_per_mol": {"298 K": 176, "500 K": 173, "700 K": 170}, "D3(BJ)_dispersion's_part_of_PBE0's_value_kJ_per_mol": 0.7}, "barrier": {"path": "One step, in the reactant's spin, in which one molecule of the co-reactant binds to the centre, and passes a hydrogen to the leaving ligand's donor atom. No other mechanism was searched, and one may be faster. Any complex of the two reactants isn't calculated here. Where a Lewis acid meets a base such as NH3 or H2O, the barrier from their complex can be higher by 100 kJ/mol or more.", "no_result": "In 48 tries the learned potential OrbMol-v2 found no saddle point that joins these reactants and products. That doesn't show that there is none."}, "species": [{"species": "Li(hfac)", "name": "(hexafluoroacetylacetonato)lithium", "formula": "C5HF6LiO2", "spin": "singlet", "starts_relaxed": {"by the learned potential": 24, "by DFT, until clearly higher": 2}, "in_PBE0-D3(BJ)": {"bonds_to_the_centre": [{"ligand": "hfac", "count": 1, "binds": "by 2 of its 2 possible donor atoms", "distances_Å": {"Li–O": [1.794, 1.794]}, "sum_of_those_bonds'_orders": 0.25, "ligand's_intrinsic_charge_e": -0.88}], "angles_degrees": {"O–Li–O": [103]}, "centre's_charge_e": {"intrinsic": 0.88, "Bader": 0.92}, "dipole_moment_D": 4.07, "highest_filled_level_eV": -7.5, "orbital_gap_eV": 5.2, "zero_point_energy_kJ_per_mol": 179.9, "entropy_at_298_K_J_per_mol_K": 455, "strongest_harmonic_infrared_bands_[cm⁻¹,km/mol]": [[1191, 523], [1234, 474], [1280, 472], [1564, 405], [1588, 356]], "atoms_Å": "Li 0.000 0.000 0.000; F 0.069 -2.477 3.727; C 1.147 -1.729 3.482; F 2.223 -2.444 3.817; F 1.100 -0.665 4.287; C 1.152 -1.278 2.010; O 0.153 -0.605 1.682; C 2.235 -1.650 1.210; C 2.312 -1.280 -0.135; C 3.540 -1.734 -0.945; F 3.154 -2.482 -1.981; F 4.189 -0.671 -1.425; F 4.408 -2.450 -0.228; O 1.490 -0.608 -0.792; H 3.029 -2.237 1.640"}}, {"species": "H2O", "name": "water", "formula": "H2O", "smiles": "O", "spin": "singlet"}, {"species": "Li(OH)", "name": "hydroxolithium", "formula": "HLiO", "spin": "singlet", "starts_relaxed": {"by the learned potential": 8, "by DFT, until clearly higher": 3}, "in_PBE0-D3(BJ)": {"bonds_to_the_centre": [{"ligand": "OH", "count": 1, "distances_Å": {"Li–O": 1.579}, "bond_order": 0.28, "relaxed_force_constant_N_per_m": 267, "ligand's_intrinsic_charge_e": -0.94}], "centre's_charge_e": {"intrinsic": 0.94, "Bader": 0.91}, "dipole_moment_D": 4.5, "highest_filled_level_eV": -6.29, "orbital_gap_eV": 5.39, "zero_point_energy_kJ_per_mol": 33.9, "entropy_at_298_K_J_per_mol_K": 211, "strongest_harmonic_infrared_bands_[cm⁻¹,km/mol]": [[326, 271], [958, 176], [4064, 37]], "atoms_Å": "Li 0.000 0.000 0.000; O -0.217 1.065 -1.145; H -0.348 1.704 -1.832"}}, {"species": "Hhfac", "name": "hexafluoroacetylacetone (enol)", "formula": "C5H2F6O2", "smiles": "O=C(/C=C(\\O)C(F)(F)F)C(F)(F)F", "spin": "singlet"}], "run_times": ["search over shapes, conformers and spins, with the learned potential OrbMol-v2, 4 runs (3 to 15 atoms): 13 to 35 s each on 4 vCPUs (AMD EPYC, Intel Xeon).", "PBE0-D3(BJ) relaxations and vibrations, in the DFT code, 2 runs (15 atoms): 81 to 361 s each on 8 vCPUs (AMD EPYC, Intel Xeon).", "single points in four functionals, with PBE0's charges and bond orders, in the DFT code, 2 runs (15 atoms): 58 to 136 s each on 8 vCPUs (AMD EPYC).", "PBE0-D3(BJ) relaxations and vibrations, in the DFT code, 2 runs (3 atoms): 7 to 29 s each on 4 vCPUs (AMD EPYC).", "single points in four functionals, with PBE0's charges and bond orders, in the DFT code, 2 runs (3 atoms): 13 to 19 s each on 4 vCPUs (AMD EPYC).", "CCSD(T) in a triple-zeta basis, and MP2 in a quadruple-zeta one, in the DFT code, 2 runs (15 atoms): 618 to 990 s each on 16 vCPUs (AMD EPYC).", "CCSD(T) in a triple-zeta basis, and MP2 in a quadruple-zeta one, in the DFT code, 2 runs (3 atoms): 3 to 8 s each on 4 vCPUs (AMD EPYC).", "search for the saddle point, with the learned potential OrbMol-v2 (18 atoms): 706 s on 4 vCPUs (AMD EPYC)."]}